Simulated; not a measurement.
{"formula": "PtVS2", "space_group": "P6_3/mmc", "property": "orbital make-up of the electronic states", "method": {"name": "r²SCAN, with Löwdin's projections of the states", "program": "our DFT code", "known_error": "In our tests on 61 crystals, our DFT code and VASP agreed within 0.05 eV on a centre and 1 point on a share nine times in ten, but another choice of orbitals often changes a share by 10 to 60% of itself, and typically moves a centre by 0.1 eV, or by 0.3 for an early metal's d and 0.7 for a metal's p."}, "notes": ["Our DFT code projects the states on free atoms' orbitals, made orthogonal by Löwdin's method, and our own script averages over energy, so counts and shares are approximate.", "A shell's centre is the mean energy of the middle 80% of its filled states, over all its element's atoms, and its marks are the means around their 10% and 90% points. Its count includes its share of the bonds, so a formally empty shell has one too.", "Energies are from the Fermi level, and states are counted down to −12 eV, or −17 for V 3d and S 3p. A shell may have gaps between its marks, so its centre is a mean and needn't be a level. Weight in a distant band can pull a mark far out, and the centre too.", "Densities of states are of both spins, and are converged to about 5%, except beside narrow peaks and in dips. Those at the Fermi level are averaged over about 0.1 eV, so beside a steep edge they take in its tail.", "The rest of the states lies in shells that aren't named, such as most elements' outer s, or in no orbital, as between the atoms. Most metals' empty p shells aren't projected on, so their neighbours' counts and shares take in part of that weight.", "These states are calculated without spin–orbit coupling, which would split Pt 5d."], "values": {"filled_shells": {"Pt 5d": {"electrons_per_atom": 8.8, "centre_eV": -2.8, "lower_mark_eV": -5.2, "upper_mark_eV": -1.1}, "V 3d": {"electrons_per_atom": 4.0, "centre_eV": -2.45, "lower_mark_eV": -7.4, "upper_mark_eV": -0.4}, "S 3p": {"electrons_per_atom": 4.4, "centre_eV": -4.59, "lower_mark_eV": -7.1, "upper_mark_eV": -1.9}}, "states_at_the_fermi_level_per_eV_per_atom": 0.32, "mean_states_per_eV_per_atom_in_ranges_from_the_fermi_level": {"−1.5 to 0 eV": 0.67, "−0.3 to 0 eV": 0.44, "0 to 0.3 eV": 0.34, "0 to 1.5 eV": 0.28}, "shares_at_the_fermi_level_percent": {"V 3d": 43, "Pt 5d": 34, "S 3p": 10, "the rest": 12}, "states_at_the_fermi_level_per_eV_per_atom_of_its_element": {"Pt 5d": 0.44, "V 3d": 0.56, "S 3p": 0.065}}, "structure": {"cell": {"a": 3.097, "c": 14.944}, "sites": [["Pt", "2a", 0, 0, 0], ["V", "2c", "1/3", "2/3", 0.25], ["S", "4e", 0, 0, 0.1522]], "relaxed_in": "r²SCAN", "starting_structure": "a calculated one from the Alexandria database"}, "ground_state": {"method": "r²SCAN", "program": "our DFT code", "energy_above_hull_meV_per_atom": 128, "magnetic_order": "none"}, "notes_on_the_results": {"notes": ["Within 1.5 eV of the Fermi level the density of states, per eV and atom and averaged over about 0.1 eV, is highest (1.10) at −1.40 eV. Within 1.5 eV of the Fermi level it is lowest (0.18) at +0.90 eV."]}, "run_times": {"this_property": ["Our DFT code, r²SCAN single point with density of states (8 atoms, 507 k-points, 2,880-point k-mesh for the density of states): 24 s on 4 vCPUs (AMD EPYC)."]}}